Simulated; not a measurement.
{"material": "amorphous La₆₉Hf₂₆Zr₅ oxide", "nominal_atomic_percent": {"Hf": 9.79, "La": 25.99, "O": 62.34, "Zr": 1.88}, "how_its_cells_were_made": "The learned potential PET-MAD-S 1.6 cooled 6 melts of about 100 atoms (starting temperature 4400 to 4500 K) at 96 to 99 K/ps, with its pressure corrected to DFT's, to 45% of their starting temperature, and then to 300 K in a few ps. VASP, in r²SCAN+rVV10 without spin, then relaxed each glass's atoms and volume at 0 K. Springs kept the hot anions from pairing. So fast a quench leaves more disorder than a real glass has, and the composition may really crystallise or unmix.", "cell": "Number 4 of 6. One cell's values scatter about the glass's.", "atoms_in_the_cell": {"Hf": 10, "La": 26, "O": 63, "Zr": 2}, "structure": {"method": "A learned potential's quench, last relaxed in r²SCAN+rVV10 by our DFT code.", "cubic_cell_side_angstrom": 11.75, "positions_angstrom": {"Hf": [[5.73, 1.46, 0.54], [7.49, 6.78, 11.57], [4.44, 0.43, 9.03], [2.58, 11.28, 5.55], [3.66, 5.38, 3.86], [8.62, 10.43, 1.02], [11.45, 10.19, 5.86], [1.68, 6.49, 9.86], [8.69, 3.63, 6.21], [11.57, 10.49, 2.69]], "La": [[10.07, 4.76, 9.3], [10.79, 1.7, 3.47], [2.14, 7.92, 5.39], [8.48, 0.12, 6.03], [7.36, 3.91, 2.55], [3.06, 4.91, 7.29], [11.02, 8.01, 0.1], [4.32, 4.6, 0.27], [2.7, 8.08, 1.35], [9.77, 2.18, 0.25], [5.48, 9.8, 11.41], [5.19, 6.85, 9.17], [5.58, 9.79, 6.73], [6.74, 3.3, 9.17], [8.62, 8.72, 8.68], [1.9, 11.74, 0.28], [2.79, 2.27, 2.72], [5.26, 2.07, 5.86], [1.32, 2.7, 9.94], [0.52, 2.72, 6.34], [6.54, 6.1, 5.87], [10.12, 0.52, 9.19], [2.21, 9.7, 9.06], [5.16, 11.02, 3.23], [0.36, 4.69, 1.64], [9.37, 7.42, 3.44]], "O": [[7.65, 2.07, 7.02], [10.28, 10.58, 7.42], [3.83, 11.68, 7.05], [2.88, 4.63, 2.15], [5.76, 0.22, 10.55], [5.13, 2.01, 8.1], [9.84, 2.09, 5.49], [6.36, 11.7, 5.15], [6.58, 5.3, 10.62], [7.03, 7.98, 4.13], [3.17, 9.55, 11.32], [10.91, 6.61, 1.99], [1.39, 6.47, 0.12], [2.65, 0.43, 9.77], [8.94, 2.57, 9.84], [5.48, 5.7, 3.21], [8.08, 4.71, 7.77], [5.21, 2.82, 2.03], [3.64, 0.77, 4.37], [10.57, 4.31, 6.89], [6.86, 8.18, 10.23], [5.17, 6.96, 0.51], [9.91, 0.09, 1.72], [4.65, 10.05, 8.94], [9.98, 9.25, 2.01], [0.7, 5.1, 8.98], [0.73, 3.18, 3.62], [7.43, 8.63, 1.12], [0.83, 9.6, 1.2], [10.11, 6.98, 8.0], [7.54, 10.52, 7.65], [9.18, 10.21, 10.91], [9.29, 6.74, 10.77], [6.83, 11.37, 1.32], [2.07, 2.46, 0.46], [0.62, 8.26, 9.93], [7.08, 3.75, 4.93], [11.4, 2.1, 8.38], [4.08, 6.49, 5.58], [2.89, 7.47, 8.46], [9.76, 3.4, 2.25], [11.22, 3.9, 11.32], [1.09, 9.91, 4.16], [7.72, 6.15, 1.78], [9.15, 5.76, 5.15], [0.85, 0.42, 2.41], [1.52, 9.82, 6.8], [5.02, 2.72, 10.93], [11.01, 8.18, 5.39], [4.76, 9.02, 2.17], [6.64, 7.78, 7.45], [2.3, 2.88, 7.73], [11.64, 0.75, 10.83], [5.36, 5.07, 7.71], [4.11, 0.33, 1.36], [2.47, 6.96, 3.36], [3.6, 3.73, 4.99], [10.27, 10.95, 4.4], [1.07, 5.89, 6.08], [7.51, 2.39, 0.74], [3.83, 9.77, 5.0], [3.36, 5.32, 10.0], [0.72, 0.39, 5.7]], "Zr": [[10.83, 6.28, 6.34], [6.11, 7.52, 2.41]]}}, "density": {"method": "The volume that VASP's r²SCAN+rVV10 gave after the learned potential's quench.", "known_error": "It was 4% from the measured density (root mean square) in 45 oxide glasses and dense films.", "g_per_cm3": 6.74}, "thermal_conductivity": {"method": "Calculated by the harmonic theory of Allen and Feldman, in r²SCAN+rVV10 without spin, by our plane-wave PAW DFT code. That relaxed the cell's atoms again at its volume, to 0.003 eV/Å, and found its force constants by perturbation theory, at 500 eV and Γ. They were interpolated to 4×4×4 wavevectors, with the long-ranged forces of the Born charges. A mode's diffusivity sums its couplings to the others by the heat flux, and we gave that sum's delta function a Gaussian's standard deviation of 0.85 meV, which is four spacings of the lower half of the modes. The modes have Bose–Einstein statistics, and the structure is frozen at every temperature. Anharmonicity, the long free paths of sound waves, any electrons' heat and a film's interfaces are left out.", "known_error": "It usually reads low, and it failed its check on films. For about 55 bulk oxide glasses at room temperature, it gave a median 0.8 of the measured value, and 0.65 to 1.1 for eight in ten. About a quarter of those were measured as diffusivities, which we multiplied by our own heat capacities. For 19 oxide and nitride films the median was 0.8 too, but that range was 0.5 to 1.6, and it predicted the changes between one laboratory's films no better than assuming none. In–Zn and In–Ga–Zn oxides read 0.45 to 0.75, and no oxide of Hf or Zr could be checked. Other temperatures are nearly unchecked, and the cold values can be much lower still, as Si₃N₄'s was at 100 K.", "at_300_k_w_per_m_k": 0.712, "along_x_y_and_z_at_300_k_w_per_m_k": [0.691, 0.723, 0.722], "by_temperature_w_per_m_k": {"100 K": 0.401, "150 K": 0.528, "200 K": 0.615, "250 K": 0.673, "300 K": 0.712, "400 K": 0.758, "500 K": 0.783, "600 K": 0.797}}, "dielectric_response": {"method": "Perturbation theory in r²SCAN+rVV10 by our DFT code, on a shifted 2×2×2 mesh, with the ions' part from the harmonic modes at Γ. One soft mode can dominate that part in a cell.", "known_error": "These weren't themselves checked against measurements. In 356 oxide cells both constants were a median 2% above those of a method in VASP, whose static constant erred by about 25% against measured oxides. That one was 1.6 to 1.8 times too high for five of nine films with much La or Zr, and only 0.4 to 0.6 of the four highest measured constants, those of Nb₂O₅, SrTa₂O₆, LaLuO₃ and a bismuth borate.", "electronic_dielectric_constant": 4.15, "static_dielectric_constant": 21.3, "mean_born_charges_e": {"Hf": 4.53, "La": 4.09, "O": -2.55, "Zr": 4.68}}, "run_times": ["r²SCAN+rVV10 relaxation, perturbation theory with a field and Allen–Feldman sums in our DFT code (101 atoms): 919 s on 16 vCPUs (AMD EPYC)."]}